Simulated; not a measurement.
{"formula": "Cs2Sn3I8", "space_group": "C2/m", "property": "Bader charges", "method": {"name": "r²SCAN+rVV10, with Bader's analysis of the density", "program": "our DFT code", "known_error": "In our tests on over 100 crystals, our DFT code's and VASP's mean charges of an element differed by 0.01 e in the median, and by about 0.3 e at most, in perchlorates, where our DFT code's match a calculation with all the electrons."}, "notes": ["Sites are numbered by element in the order of the structure's list, and are given only where an element's atoms differ by 0.05 e or more.", "A Bader charge is not an oxidation state: in a salt it's usually smaller, and in an alloy it also counts how the atoms share the space.", "Our own script averages the atoms' charges, and gives any maximum of the density on a bond between two like atoms of a non-metal or metalloid to those atoms.", "The values leave out spin–orbit coupling.", "The remaining notes are on the crystal's structure and ground state.", "The gap of a halide in r²SCAN+rVV10 is typically 25 to 35% too narrow, by our tests.", "With spin–orbit coupling a gap in r²SCAN+rVV10 is usually too narrow, so it needn't be nearer the real one than the gap without."], "values": {"mean_charges_e": {"Cs": 0.83, "Sn": 0.99, "I": -0.58}, "charges_of_unlike_sites_e": {"I1": -0.58, "I2": -0.55, "I3": -0.6}, "mean_basin_volumes_Å3": {"Cs": 40.4, "Sn": 25.5, "I": 53.6}}, "structure": {"cell": {"a": 18.332, "b": 8.982, "c": 8.112, "beta": 106.3}, "sites": [["Cs", "4i", 0.2549, 0, 0.8215], ["Sn", "2a", 0, 0, 0], ["Sn", "4h", 0, 0.253, 0.5], ["I", "4i", 0.1103, 0, 0.3825], ["I", "4i", 0.3935, 0, 0.5574], ["I", "8j", 0.0983, 0.2503, 0.8898]], "relaxed_in": "r²SCAN+rVV10", "starting_structure": "a calculated one from the Alexandria database"}, "ground_state": {"method": "r²SCAN+rVV10", "program": "our DFT code", "energy_above_hull_meV_per_atom": 58, "magnetic_order": "none"}, "notes_on_the_results": {"notes": ["The basins leave out 9% of the cell, where the density is under 0.001 electrons per bohr³."]}, "run_times": {"this_property": ["Our DFT code, r²SCAN+rVV10 single point with Bader charges (13 atoms, 60 k-points): 30 s on 16 vCPUs (Intel Xeon)."]}}